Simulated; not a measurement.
{"formula": "BaLa2GeN4", "space_group": "Cmcm", "property": "lattice thermal conductivity", "of": {"temperature_K": 300}, "method": {"name": "harmonic phonons by finite displacements in r²SCAN", "program": "Our DFT code for the forces and phonopy 4.13 for the interpolation, with our own scripts for the force constants and sums", "known_error": "In our tests of r²SCAN, 11 of 136 crystals with a measured structure had an imaginary mode, and in 7 crystals whose lowest mode was at 20i to 73i cm⁻¹, VASP's lay within 9 cm⁻¹ of it."}, "caution": "Some of these results are doubtful; see the notes after them.", "values": {"conductivity_W_per_m_K": null}, "structure": {"cell": {"a": 3.611, "b": 12.745, "c": 12.383}, "sites": [["Ba", "4c", 0, 0.0901, 0.25], ["La", "8f", 0, 0.3695, 0.0412], ["Ge", "4c", 0, 0.8145, 0.25], ["N", "4a", 0, 0, 0], ["N", "4c", 0, 0.4022, 0.25], ["N", "8f", 0, 0.2623, 0.6254]], "relaxed_in": "r²SCAN", "starting_structure": "a calculated one from the Alexandria database"}, "ground_state": {"method": "r²SCAN", "program": "our DFT code", "energy_above_hull_meV_per_atom": 51, "magnetic_order": "none"}, "notes_on_the_results": {"notes": ["No conductivity was calculated, since the Boltzmann equation needs every phonon to be real.", "There are imaginary modes at 4 of the 6 wavevectors that were calculated. The lowest calculated mode is 51i cm⁻¹ at Γ. It has 43% of its kinetic energy on N, 42% on Ba and 13% on La, and moves the atoms mostly along c. N moves furthest. So the crystal would distort at 0 K, unless zero-point motion prevents it. Heat can make such a structure stable, which harmonic phonons can't show.", "The remaining notes are on the crystal's structure and ground state.", "At its size, the gap in r²SCAN is typically 20 to 40% too narrow, by our tests, and can be under half the real one."]}, "run_times": {"this_property": ["Our DFT code, r²SCAN single point (16 atoms, 192 k-points): 46 s on 4 vCPUs (AMD EPYC).", "Our DFT code, r²SCAN single point, 70 runs: from 16 s (16 atoms, 192 k-points) to 76 s (32 atoms, 96 k-points) on 16 vCPUs, summing to 48 min.", "Our DFT code, r²SCAN DFPT permittivity and Born charges with their ground state (16 atoms, 80 k-points, further k-points of its own for the field's response): 45 s on 16 vCPUs (AMD EPYC).", "phonopy, phonon spectrum and thermal properties from given force constants (16 atoms): 4 s on 4 vCPUs (AMD EPYC).", "phonopy, phonon density of states from given force constants (16 atoms): 3 s on 4 vCPUs (AMD EPYC).", "Together these used 13 vCPU-hours."]}}